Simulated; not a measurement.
{"reaction": "GeH3Cl → GeH3 + Cl", "what": "Loss of Cl from chlorogermane as a radical, in the gas", "about": "Each species is calculated as one uncharged molecule in vacuum, in its lowest form found, whatever its form in a real solid, liquid or vapour. Molecules are chosen to fill series, and some have never been made.", "series": ["Loss of Cl from MH3Cl as a radical, in the gas", "Loss of X from GeH3X as a radical, in the gas", "Loss of Cl from GeClZ3 as a radical, in the gas", "Loss of Cl from GeClₙH₄₋ₙ as a radical, in the gas"], "method": {"program": "The DFT code, in Gaussian basis sets, with all electrons and scalar relativity (X2C).", "structures": "Shapes, conformers and spins were searched with the learned potential OrbMol-v2. The lowest few of each spin were then relaxed in PBE0-D3(BJ), which also gave the harmonic vibrations. That used x2c-TZVPPall on C and H, and the energies' basis on other atoms.", "energies": "Single points on those structures, each with a search for lower electronic states, in x2c-TZVPPall (quadruple zeta from K on) with added diffuse functions, and with no counterpoise correction. Open shells are unrestricted, and so is a singlet where that lowers it. Each species has the spin that is lowest in ωB97M-V, which is the main method. ωB97M(2) is a double hybrid.", "CCSD(T)": "On restricted Hartree–Fock orbitals, in x2c-TZVPPall, plus MP2's change on going to x2c-QZVPPall with added diffuse functions. Hf to Hg instead have cc-pwCVTZ-PP and cc-pwCVQZ-PP, with core potentials. The valence is correlated, with any shells just under it, and the rest is frozen. It isn't extrapolated to a complete basis.", "thermal_terms": "An ideal gas at 1 bar, of rigid rotors with PBE0-D3(BJ)'s unscaled harmonic vibrations. The entropy of modes under about 100 cm⁻¹ is damped by Grimme's formula. Only one conformer counts, so entropies and free energies of floppy molecules are rough. All the methods share these terms, and the spin–orbit shift.", "charges_and_bond_orders": "Intrinsic charges and spin populations come from the DFT code's own form of intrinsic atomic orbitals, and bond orders are Wiberg–Mayer indices in similar orbitals.", "spin_orbit_coupling": "Only degenerate radicals' first-order lowering is counted, from their PBE0 orbitals, or for a free atom from the DFT code's built-in PBE atom."}, "check_against_measurements": "On 36 measured main-group bond enthalpies (nearly all to H, halogens or alkyls, and none of them to Ga or In), ωB97M-V is off by a mean of 10 kJ/mol (3.1%), and passes the marks that were set beforehand. Its changes between like molecules are 18% off, and 40 of the 40 clear ones have the right sign. The other methods' mean errors are PBE0-D3(BJ) 4.7% on 39, r²SCAN-D4 5.4% on 39, ωB97M(2) 3.3%, CCSD(T) 3.3% on 38. Cases that the two ωB97M functionals were probably fitted to don't count for those.", "check_of_the_search": "Of 139 random reactions that were searched again, with 2.5 times the effort and other random starts, 0 of 263 species and 2 of 32 saddles came out over 4 kJ/mol lower. The largest fall in a barrier was 41 kJ/mol (13%). The reaction enthalpies moved by a mean of 0.1 kJ/mol (0.04%). That leaves out 1 whose repeat hadn't ended.", "products_less_reactants": {"enthalpy_at_298_K_kJ_per_mol": {"ωB97M-V": 400.2, "PBE0-D3(BJ)": 398.0, "r²SCAN-D4": 395.4, "ωB97M(2)": 402.3, "CCSD(T)": 395.7}, "agreement": "The 5 values agree on its sign. They span 7 kJ/mol, or 2% of ωB97M-V's.", "its_parts_kJ_per_mol": {"ωB97M-V electronic energy": 410.8, "spin–orbit shift": -3.7, "PBE0-D3(BJ) zero-point energy": -11.7, "heating to 298 K": 4.8}, "PBE0-D3(BJ)_entropy_at_298_K_J_per_mol_K": 131, "ωB97M-V_Gibbs_energy_at_1_bar_kJ_per_mol": {"298 K": 361, "500 K": 334, "700 K": 308}, "D3(BJ)_dispersion's_part_of_PBE0's_value_kJ_per_mol": 3.8}, "the_broken_bond_in_PBE0-D3(BJ)": {"ligand": "Cl", "distances_Å": {"Ge–Cl": 2.154}, "bond_order": 0.89, "relaxed_force_constant_N_per_m": 247, "ligand's_intrinsic_charge_e": -0.34, "ligand's_Bader_charge_e": -0.58, "electronic_energy_to_part_the_unrelaxed_fragments_kJ_per_mol": 408, "their_relaxation_afterwards_kJ_per_mol": {"the rest": 0, "the ligand": 0}}, "ceilings_on_the_rate": {"method": "A rough ceiling, as no path was searched: the equilibrium constant, times the rate at which the two products would rejoin if every collision of hard spheres 5 Å across did so, and at most kT/h. A barrier to rejoining, a change of spin or the need to line up makes the real rate lower, perhaps by powers of ten. It's the forward rate alone, in the high-pressure limit, so a small molecule at a reactor's pressure can be far slower, and a surface far faster. The rates aren't checked against measurements, and an error of 10 kJ/mol changes one 8-fold at 300 °C. The methods share their entropies, whose error can be tenfold too, and isn't in the spread.", "200 °C": {"log10_of_the_rate_per_s": {"ωB97M-V": -27.4, "PBE0-D3(BJ)": -27.2, "r²SCAN-D4": -26.9, "ωB97M(2)": -27.7, "CCSD(T)": -26.9}, "spread_across_methods_in_powers_of_ten": 0.8, "in_ωB97M-V": {"set_by": "the products' parting", "ΔH_kJ_per_mol": 401, "log10_of_the_prefactor_of_exp(−ΔH/RT)_per_s": 16.9}}, "300 °C": {"log10_of_the_rate_per_s": {"ωB97M-V": -19.7, "PBE0-D3(BJ)": -19.5, "r²SCAN-D4": -19.3, "ωB97M(2)": -19.9, "CCSD(T)": -19.3}, "spread_across_methods_in_powers_of_ten": 0.6, "in_ωB97M-V": {"set_by": "the products' parting", "ΔH_kJ_per_mol": 402, "log10_of_the_prefactor_of_exp(−ΔH/RT)_per_s": 16.9}}, "400 °C": {"log10_of_the_rate_per_s": {"ωB97M-V": -14.3, "PBE0-D3(BJ)": -14.2, "r²SCAN-D4": -14.0, "ωB97M(2)": -14.5, "CCSD(T)": -14.0}, "spread_across_methods_in_powers_of_ten": 0.5, "in_ωB97M-V": {"set_by": "the products' parting", "ΔH_kJ_per_mol": 402, "log10_of_the_prefactor_of_exp(−ΔH/RT)_per_s": 16.8}}}, "species": [{"species": "GeH3Cl", "name": "chlorogermane", "formula": "H3ClGe", "spin": "singlet", "starts_relaxed": {"by the learned potential": 16, "by DFT, until clearly higher": 3}, "in_PBE0-D3(BJ)": {"bonds_to_the_centre": [{"ligand": "H", "count": 3, "distances_Å": {"Ge–H": 1.522}, "bond_order": 0.94, "relaxed_force_constant_N_per_m": 276, "ligand's_intrinsic_charge_e": -0.08}, {"ligand": "Cl", "count": 1, "distances_Å": {"Ge–Cl": 2.154}, "bond_order": 0.89, "relaxed_force_constant_N_per_m": 247, "ligand's_intrinsic_charge_e": -0.34}], "angles_degrees": {"Cl–Ge–H": [107], "H–Ge–H": [112]}, "centre's_charge_e": {"intrinsic": 0.58, "Bader": 1.54}, "dipole_moment_D": 2.06, "highest_filled_level_eV": -8.76, "orbital_gap_eV": 8.04, "zero_point_energy_kJ_per_mol": 64.3, "entropy_at_298_K_J_per_mol_K": 264, "strongest_harmonic_infrared_bands_[cm⁻¹,km/mol]": [[419, 56], [848, 147], [876, 81], [2171, 46], [2184, 192]], "atoms_Å": "Ge 0.000 0.000 0.000; H 0.322 -1.487 0.043; H -0.021 0.537 -1.425; H 0.923 0.808 0.902; Cl -1.994 0.229 0.782"}}, {"species": "GeH3", "name": "germanium trihydride", "formula": "H3Ge", "spin": "doublet", "⟨S²⟩_in_ωB97M-V": 0.751, "starts_relaxed": {"by the learned potential": 16, "by DFT, until clearly higher": 3}, "in_PBE0-D3(BJ)": {"bonds_to_the_centre": [{"ligand": "H", "count": 3, "distances_Å": {"Ge–H": 1.531}, "bond_order": 0.98, "relaxed_force_constant_N_per_m": 261, "ligand's_intrinsic_charge_e": -0.07}], "angles_degrees": {"H–Ge–H": [111]}, "centre's_charge_e": {"intrinsic": 0.21, "Bader": 0.98}, "centre's_intrinsic_spin_population": 0.97, "dipole_moment_D": 0.02, "highest_filled_level_eV": -6.28, "orbital_gap_eV": 3.5, "zero_point_energy_kJ_per_mol": 52.6, "entropy_at_298_K_J_per_mol_K": 230, "strongest_harmonic_infrared_bands_[cm⁻¹,km/mol]": [[697, 41], [858, 100], [2096, 14], [2142, 283]], "atoms_Å": "Ge 0.000 0.000 0.000; H -1.111 -0.764 -0.724; H 1.319 -0.076 -0.774; H -0.406 1.453 0.260"}}, {"species": "Cl", "name": "chlorine atom", "formula": "Cl", "smiles": "[Cl]", "spin": "doublet", "⟨S²⟩_in_ωB97M-V": 0.752}], "run_times": ["search over shapes, conformers and spins, with the learned potential OrbMol-v2, 2 runs (4 to 5 atoms): 13 to 16 s each on 4 vCPUs (AMD EPYC, Intel Xeon).", "PBE0-D3(BJ) relaxations and vibrations, in the DFT code, 3 runs (1 to 5 atoms): 5 to 50 s each on 4 vCPUs (AMD EPYC, Intel Xeon).", "single points in four functionals, with PBE0's charges and bond orders, in the DFT code, 3 runs (1 to 5 atoms): 7 to 15 s each on 4 vCPUs (AMD EPYC, Intel Xeon).", "CCSD(T) in a triple-zeta basis, and MP2 in a quadruple-zeta one, in the DFT code, 3 runs (1 to 5 atoms): 4 to 8 s each on 4 vCPUs (AMD EPYC).", "PBE0-D3(BJ) single points of the two unrelaxed fragments, in the DFT code (4 atoms): 3 s on 4 vCPUs (AMD EPYC)."]}